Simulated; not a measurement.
{"formula": "Li4CoAlO6", "space_group": "C2", "property": "orbital make-up of the electronic states", "method": {"name": "r²SCAN+U (U = 2.3 eV on Co), with Löwdin's projections of the states", "program": "our DFT code", "known_error": "In our tests on eleven compounds of Cr to Ni, VASP's U, which acts on other orbitals than our DFT code's, gave the d states 1 to 9 points more of the valence edge, in one made the lowest empty state another band's, and moved the d states' centre up by up to 0.4 eV and the anion's p down by up to 0.6 in the five where those were compared, while another choice of orbitals often changes a share by 10 to 60% of itself."}, "notes": ["Our DFT code projects the states on free atoms' orbitals, made orthogonal by Löwdin's method, and our own script averages over energy, so counts and shares are approximate.", "A shell's centre is the mean energy of the middle 80% of its filled states, over all its element's atoms, and its marks are the means around their 10% and 90% points. Its count includes its share of the bonds, so a formally empty shell has one too.", "What a shell has below the lowest energy that is counted, as in the 2s bands of N, O and F, is left out, so its count can be short.", "Energies are from the valence-band top, and states are counted down to −12 eV. A shell may have gaps between its marks, so its centre is a mean and needn't be a level. Weight in a distant band can pull a mark far out, and the centre too.", "The U lowers the filled states of the shell that it acts on and raises the empty ones, so these figures depend on its size.", "The shares of the highest filled and the lowest empty state are means over any states that are degenerate with them. Those within 0.3 eV can differ, since a flatter band nearby can outweigh that state.", "The rest of the states lies in shells that aren't named, such as most elements' outer s, or in no orbital, as between the atoms. Most metals' empty p shells aren't projected on, so their neighbours' counts and shares take in part of that weight.", "The remaining notes are on the crystal's structure and ground state.", "In our tests on oxides, the gap in r²SCAN with a U missed measured ones by 0.5 eV on average, and was about as often too wide as too narrow.", "r²SCAN+U can choose the wrong magnetic order, or give one to a crystal that really has none."], "caution": "The crystal's structure or ground state is in some doubt; see the notes after the results.", "structure": {"cell": {"a": 4.87, "b": 8.443, "c": 4.975, "beta": 109.21}, "sites": [["Li", "2a", 0, 0, 0], ["Li", "2a", 0, 0.3223, 0], ["Li", "2a", 0, 0.6434, 0], ["Li", "2b", 0, 0.1593, 0.5], ["Co", "2b", 0, 0.4913, 0.5], ["Al", "2b", 0, 0.8243, 0.5], ["O", "4c", 0.2138, 0.6567, 0.7262], ["O", "4c", 0.2415, 0.479, 0.2805], ["O", "4c", 0.2477, 0.8405, 0.277]], "relaxed_in": "r²SCAN+U (U = 2.3 eV on Co)", "starting_structure": "a calculated one from the Open Quantum Materials Database"}, "values": {"filled_shells": {"Co 3d": {"electrons_per_atom": 6.7, "centre_eV": -4.57, "lower_mark_eV": -6.5, "upper_mark_eV": -1.3}, "Al 3p": {"electrons_per_atom": 0.6, "centre_eV": -3.61, "lower_mark_eV": -5.3, "upper_mark_eV": -1.5}, "O 2p": {"electrons_per_atom": 5.1, "centre_eV": -2.2, "lower_mark_eV": -4.8, "upper_mark_eV": -0.4}}, "shares_within_0.3_eV_of_the_valence_band_top_percent": {"O 2p": 91, "Co 3d": 8, "the rest": 1}, "shares_within_0.3_eV_of_the_conduction_band_bottom_percent": {"Co 3d": 66, "O 2p": 31, "the rest": 2}, "shares_of_the_highest_filled_state_percent": {"O 2p": 86, "Co 3d": 13, "the rest": 1}, "shares_of_the_lowest_empty_state_percent": {"Co 3d": 64, "O 2p": 32, "Al 3p": 1, "the rest": 4}}, "ground_state": {"method": "r²SCAN+U", "program": "our DFT code", "energy_above_hull_meV_per_atom": 35, "magnetic_order": "antiferromagnetic"}, "notes_on_the_results": {"notes": ["The remaining notes are on the crystal's structure and ground state.", "The electrons with a U may settle in several states, and this is the lowest that a search found in this cell."]}, "run_times": {"this_property": ["Our DFT code, r²SCAN+U single point with density of states (24 atoms, 108 k-points, 1,014-point k-mesh for the density of states, spin-polarised): 2.0 min on 16 vCPUs (Intel Xeon)."]}}